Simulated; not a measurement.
{"formula": "SrAuGe", "space_group": "Pmmm", "property": "relaxed structure and formation energy", "method": {"name": "r²SCAN", "program": "our DFT code", "known_error": "On alloys and other crystals with few anions or none in our tests, it missed measured formation enthalpies by 0.05 eV per atom and volumes by 1.5% on average. Its competing phases and elements may have used any of our builds. Put on one zero, their energies agreed within 0.13 meV per atom in nine of ten, but about one magnetic run in fifty ended in another state."}, "notes": ["A learned potential took the relaxation's first steps, and DFT finished it. No distortion of lower symmetry was looked for, except any that an order of spins or orbitals brings, so the crystal may be unstable against one.", "The values with spin–orbit coupling rest on a further run, with no atom moved. All the others leave it out. In our tests on six compounds, our DFT code and VASP differed by 0.01 eV per atom on average in the coupling's effect on the formation energy.", "The hull is built from a list of measured and predicted phases of these elements, in the same method. Most of those were relaxed by a learned potential and then loosely by DFT, which in a few left the potential's cell as it was.", "In our tests the cohesive energies of 22 transition metals missed by 0.4 eV per atom on average, and a compound carries its elements' errors in proportion.", "The states at the Fermi level are averaged over about 0.1 eV.", "A label such as Sr1 counts that element's sites, in the structure's order.", "The formation energy is relative to fcc Sr (ferromagnetic in r²SCAN, unlike the real metal; the moments lower that metal by about 8 meV per Sr atom), fcc Au and diamond Ge."], "structure": {"cell": {"a": 4.374, "b": 4.452, "c": 7.778}, "sites": [["Sr", "1a", 0, 0, 0], ["Sr", "1g", 0, 0.5, 0.5], ["Au", "2s", 0.5, 0, 0.3222], ["Ge", "2t", 0.5, 0.5, 0.1583]], "relaxed_in": "r²SCAN", "before_relaxation": {"source": "a calculated one from the Alexandria database", "space_group": "Pmmm", "cell": {"a": 4.378, "b": 4.514, "c": 7.875}, "sites": [["Sr", "1a", 0, 0, 0], ["Sr", "1g", 0, 0.5, 0.5], ["Au", "2s", 0.5, 0, 0.322], ["Ge", "2t", 0.5, 0.5, 0.1568]]}}, "values": {"formation_energy_eV_per_atom": -0.722, "energy_above_hull_meV_per_atom": 30, "cohesive_energy_eV_per_atom": 3.75, "band_gap_eV": 0.0, "states_at_fermi_level_per_eV_per_atom": 0.45, "unenhanced_sommerfeld_coefficient_mJ_per_K2_per_mol_of_atoms": 1.06, "density_g_per_cm3": 7.83, "volume_Å3_per_atom": 25.24, "magnetic_order": "none", "formation_energy_with_spin_orbit_eV_per_atom": -0.733, "band_gap_with_spin_orbit_eV": 0.0, "states_at_fermi_level_with_spin_orbit_per_eV_per_atom": 0.43, "dimensions_of_bonding": 3, "is_polar": false, "nearest_neighbours_Å": {"Ge–Ge": 2.46, "Au–Ge": 2.57, "Sr–Au": 3.33}, "neighbours": {"Sr1": "4 Au at 3.33 Å and 8 Ge at 3.35 Å", "Sr2": "8 Au at 3.41 Å and 4 Ge at 3.44 Å", "Au": "2 Ge at 2.57 Å, 1 Au at 2.77 Å and 6 Sr (2 at 3.33 and 4 at 3.41 Å)", "Ge": "1 Ge at 2.46 Å, 2 Au at 2.57 Å and 6 Sr (4 at 3.35 and 2 at 3.44 Å)"}, "lowest_mixture_of_other_formulas": [{"formula": "Sr4Au5Ge3", "space_group": "Cm", "share_of_atoms": 0.667, "formation_energy_eV_per_atom": -0.758, "structure_is_by_analogy": true}, {"formula": "Sr2AuGe3", "space_group": "Fmmm", "share_of_atoms": 0.333, "formation_energy_eV_per_atom": -0.722, "structure_is_from": "OQMD"}], "energy_above_that_mixture_meV_per_atom": 24}, "notes_on_the_results": {"notes": ["The crystal lies 30 meV per atom above another structure of this formula, one from our own calculations in space group Imm2. That structure has a formation energy of −0.752 eV per atom and 23.4 Å³ per atom, and is listed with 6 atoms in its primitive cell. On its own mesh of k-points, that structure's gap is zero in r²SCAN.", "No lower state came from starting with parallel or opposed spins."]}, "run_times": {"relaxation_and_ground_state": ["The learned potential PET-MAD, first guess at the structure, which DFT may not use (6 atoms): 17 s on 4 vCPUs (AMD EPYC).", "Our DFT code, r²SCAN single point, 13 runs: from 12 s (6 atoms, 192 k-points, light settings) to 75 s (12 atoms, 128 k-points, spin-polarised, light settings) on 4 vCPUs (Intel Xeon), summing to 7.3 min.", "Our DFT code, r²SCAN relaxation (6 atoms, 240 k-points, 6 steps): 38 s on 4 vCPUs (Intel Xeon).", "Our DFT code, r²SCAN single point with band energies (6 atoms, 280 k-points, bands at 254 k-points): 8 s on 16 vCPUs (Intel Xeon).", "Our DFT code, r²SCAN single point with density of states (6 atoms, 128 k-points, 1,024-point k-mesh for the density of states): 54 s on 4 vCPUs (Intel Xeon).", "Our DFT code, r²SCAN+SOC single point with density of states (6 atoms, 128 k-points, 1,024-point k-mesh for the density of states): 47 s on 16 vCPUs (Intel Xeon).", "Together these used 51 vCPU-minutes."]}}